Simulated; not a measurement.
{"formula": "BaCaCu2As2", "space_group": "P-3m1", "property": "electric field gradients and quadrupole couplings", "method": {"name": "r²SCAN", "program": "dft", "known_error": "In our tests on 74 crystals, 83 quadrupole couplings of various elements lay typically 10% from the measured ones, and within 25% four times in five, though small ones can be far off."}, "notes": ["The gradients are for atoms at rest. Vzz is the tensor's principal value of largest size. A coupling is the size of eQVzz/h, for the isotope's tabulated quadrupole moment Q (Stone, IAEA, INDC(NDS)-0833, 2021)."], "caution": "Some of these results are doubtful; see the notes after them.", "structure": {"cell": {"a": 4.246, "c": 8.566}, "sites": [["Ba", "1a", 0, 0, 0], ["Ca", "1b", 0, 0, 0.5], ["Cu", "2d", "1/3", "2/3", 0.2794], ["As", "2d", "1/3", "2/3", 0.7269]], "relaxed_in": "r²SCAN", "starting_structure": "a calculated one from the Open Quantum Materials Database"}, "values": {"sites": {"Ba": {"Vzz_1e21_V_per_m2": -8.13, "asymmetry": 0.0, "isotope": "137Ba", "quadrupole_coupling_size_MHz": 46.4, "highest_NQR_line_MHz": 23.2}, "Ca": {"Vzz_1e21_V_per_m2": -0.2, "asymmetry": 0.0, "isotope": "43Ca", "quadrupole_coupling_size_MHz": 0.195, "highest_NQR_line_MHz": 0.042}, "Cu": {"Vzz_1e21_V_per_m2": 10.1, "asymmetry": 0.0, "Vzz_axis": "along c", "isotope": "63Cu", "quadrupole_coupling_size_MHz": 53.5, "highest_NQR_line_MHz": 26.7}, "As": {"Vzz_1e21_V_per_m2": -5.18, "asymmetry": 0.0, "isotope": "75As", "quadrupole_coupling_size_MHz": 39.0, "highest_NQR_line_MHz": 19.5}}}, "ground_state": {"method": "r²SCAN", "program": "dft", "energy_above_hull_meV_per_atom": 3, "magnetic_order": "none"}, "notes_on_the_results": {"notes": ["By Löwdin's projections, Cu's d orbitals hold 9.77 electrons, and dxy + dx²−y² − (dxz + dyz)/2 − dz² is −0.02, with z along the axis of Vzz. These counts move charge from anions to cations, so they compare only between sites with like neighbours, and to about 0.03 electron. A positive imbalance makes Vzz more positive, but uneven p orbitals, which aren't counted, often outweigh it.", "At Ba, Ca and As, a coarser mesh of k-points may change the gradient by up to a quarter, or by 0.04 × 10²¹ V/m² where it is small.", "The remaining notes are on the crystal's structure and ground state.", "The ground state's bands, in r²SCAN, touch or overlap only slightly, and that functional can close a real gap."]}, "run_times": {"this_property": ["r²SCAN single point with electric field gradients (6 atoms, 3,630 k-points): 14 s on 16 vCPUs (AMD EPYC).", "r²SCAN single point with electric field gradients (6 atoms, 1,800 k-points): 25 s on 4 vCPUs (AMD EPYC).", "r²SCAN single point (6 atoms, 882 k-points): 22 s on 4 vCPUs (AMD EPYC).", "Together these used 6.9 vCPU-minutes."]}}